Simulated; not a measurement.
{"formula": "BiInO4", "space_group": "P2/c", "property": "electronic permittivity and Born charges", "method": {"name": "HSE06 perturbation theory, with the ions held, on the structure from r²SCAN", "program": "dft", "known_error": "In our tests of HSE06 on 19 crystals without moments, the electronic permittivity was typically 2% from the measured one, and at worst 35% too low."}, "notes": ["The structure's stability wasn't tested in HSE06.", "The values leave out spin–orbit coupling.", "The remaining notes are on the crystal's structure and ground state.", "The gap of an oxide of Zn, Cd, In or tetravalent Sn in r²SCAN is often half the real one."], "caution": "Some of these results are doubtful; see the notes after them.", "structure": {"cell": {"a": 4.947, "b": 5.876, "c": 5.395, "beta": 91.66}, "sites": [["Bi", "2e", 0, 0.1746, 0.25], ["In", "2f", 0.5, 0.6725, 0.25], ["O", "4g", 0.2277, 0.0991, 0.9301], ["O", "4g", 0.2663, 0.3965, 0.4183]], "relaxed_in": "r²SCAN", "starting_structure": "a calculated one from the Open Quantum Materials Database"}, "values": {"electronic_permittivity": null, "refractive_index": null, "principal_refractive_indices": null, "birefringence": null, "reflectance_below_the_gap": null, "electronic_polarisability_Å3_per_formula_unit": null, "electronic_permittivity_tensor": null, "born_charges_e": null}, "ground_state": {"method": "r²SCAN", "program": "dft", "energy_above_hull_meV_per_atom": 28, "magnetic_order": "none"}, "notes_on_the_results": {"notes": ["The numbers that follow are only as calculated, and are too unsure to count as results. The response to a field didn't converge with the k-points of our usual mesh, and no finer one was run.", "Electronic permittivity ε∞, with the ions held: 5.17 along b, and from 4.85 to 5.43 in the plane of a and c, with a mean of 5.15. Well below the gap and above the vibrations, the mean gives a refractive index of 2.269, and the birefringence is 0.128.", "Born charges in e, as means over directions: Bi +4.91 (principal values +4.13, +5.06 and +5.53), In +3.87, O1 −2.20 (principal values −2.77, −2.52 and −1.29), O2 −2.19 (principal values −3.15, −2.10 and −1.33).", "Where the gap without exact exchange is narrow or closed, as it is here, HSE06's electronic permittivity can be far off."]}, "run_times": {"this_property": ["HSE06 single point (12 atoms, 54 k-points): 13 s on 16 vCPUs (AMD EPYC).", "HSE06 DFPT permittivity and Born charges with their ground state (12 atoms, 54 k-points): 10 min on 16 vCPUs (Intel Xeon).", "Together these used 2.7 vCPU-hours."]}}